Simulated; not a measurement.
{"material": "amorphous Ga₀.₆Ta₀.₄O₁.₉ on 4H-SiC", "family": "amorphous insulators on GaN and silicon carbide", "design": {"channel": "4H-SiC", "host": "Ga", "guest": "Ta", "share": 0.4, "nitrogen": 0}, "what": "one cell of amorphous Ga₀.₆Ta₀.₄O₁.₉", "formula": "Ga23Ta15O72", "method": "Quenched from the melt with the learned potential PET-MAD, which also gave the vibrations, and relaxed with its cell in r²SCAN (our DFT code). The gap with vibrations is from one snapshot, so its difference from the gap at rest is noisy. A gap is at Γ. It passes over one filled level for every 20 anions, and up to as many empty ones that are spread over fewer than ten atoms. The optical permittivity is from r²SCAN in VASP.", "check_against_measurements": {"summary": "Barriers for holes were compared with 18 photoemission values from three groups, mostly of simple oxides on GaN. A change of insulator within one group's values was 0.63 eV off, against 1.03 eV for predicting no change, but among the metal oxides alone it was hardly better than predicting no change. Barriers for electrons failed the same check (1.6 eV off, no better than no change), and oxynitrides, the interface's own dipole and the other properties are unchecked.", "properties": {"barrier for holes": {"bar": "missed, with an error in a change of 0.63 eV, where 0.5 was allowed and predicting no change gives 1.03", "least_change_taken_as_resolved": "0.65 eV"}}, "failed": {"barrier for electrons": "an error in a change of 1.63 eV, against a bar of 0.50 and 1.60 for predicting no change"}}, "known_limit": "Against 12 measured cases on GaN and SiC, ten of this method's conduction edges were within about 0.8 eV, as often high as low. MgO's was about 3 eV too low, and that of an oxide of Al and Ti 1.5 eV too high. So a change in the barrier for electrons between insulators was no better than predicting none.", "caveats": ["By our own rule, a cell is partly crystallised if its cations' strongest Bragg peak is over half a perfect crystal's. Glassy ones have 0.15 to 0.4 of it, and some lie between.", "The hybrid's gaps of these glasses can miss those of real films by about 2 eV either way. Silica's is 9.9 eV against a measured 8.9 (Afanas'ev and Stesmans, 2000), and MgO's barriers on GaN are 2.3 eV for holes and 0.1 for electrons, against a measured 1.2 and 2.8 (Supardan and colleagues, 2019)."], "quench_ps": 14.1, "partly_crystallised": false, "density_g_cm3": 5.684, "optical_permittivity_zz": 3.366, "gap_ev": {"r2scan": 3.663, "hse06": 4.774, "dielectric_dependent_pbe0": 5.984, "dielectric_dependent_pbe0_with_vibrations": 5.77}, "cations": {"Ga": {"anions_around": 4.391, "median_bond_angstrom": 1.882}, "Ta": {"anions_around": 5.467, "median_bond_angstrom": 1.959}}, "largest_force_left_ev_angstrom": 0.054, "structure_from_learned_potential": {"lattice_angstrom": [[11.663, 0.0, 0.0], [0.0, 11.663, 0.0], [0.0, 0.0, 11.663]], "sites_fractional": [["O", 0.2073, 0.2529, 0.6855], ["Ta", 0.3777, 0.7602, 0.3682], ["O", 0.5649, 0.2358, 0.3988], ["O", 0.9602, 0.2189, 0.609], ["O", 0.4489, 0.62, 0.3441], ["Ta", 0.5164, 0.2118, 0.2515], ["Ta", 0.629, 0.7784, 0.9825], ["Ta", 0.618, 0.0233, 0.6356], ["Ga", 0.037, 0.8448, 0.6988], ["O", 0.3711, 0.145, 0.2857], ["Ga", 0.5208, 0.9312, 0.1646], ["O", 0.6087, 0.0272, 0.7958], ["O", 0.0233, 0.4941, 0.4], ["O", 0.6359, 0.8184, 0.1482], ["O", 0.5113, 0.9245, 0.0073], ["O", 0.3664, 0.1965, 0.5132], ["Ga", 0.7642, 0.2862, 0.0991], ["O", 0.7007, 0.2087, 0.2224], ["O", 0.1924, 0.4758, 0.206], ["O", 0.7885, 0.0641, 0.6829], ["Ga", 0.5103, 0.2699, 0.545], ["Ga", 0.7936, 0.5436, 0.087], ["Ga", 0.7567, 0.0013, 0.8412], ["O", 0.0529, 0.3001, 0.2502], ["O", 0.5475, 0.4329, 0.5006], ["O", 0.7981, 0.6507, 0.2158], ["O", 0.0202, 0.6745, 0.2494], ["Ga", 0.1382, 0.7724, 0.2248], ["O", 0.0501, 0.8064, 0.8497], ["O", 0.3972, 0.8234, 0.7313], ["O", 0.3686, 0.1193, 0.8724], ["Ga", 0.9837, 0.4993, 0.9008], ["O", 0.2875, 0.8449, 0.9237], ["O", 0.1794, 0.8273, 0.628], ["O", 0.7898, 0.5237, 0.4094], ["Ta", 0.8025, 0.2297, 0.6514], ["O", 0.7951, 0.9424, 0.2561], ["Ga", 0.9061, 0.5657, 0.306], ["O", 0.6751, 0.2784, 0.9688], ["O", 0.3059, 0.9691, 0.4541], ["Ga", 0.752, 0.7907, 0.2568], ["O", 0.8893, 0.1321, 0.3607], ["O", 0.9133, 0.7844, 0.6216], ["O", 0.4109, 0.5649, 0.7341], ["Ta", 0.2698, 0.1199, 0.411], ["Ga", 0.3747, 0.973, 0.9443], ["Ga", 0.5615, 0.3934, 0.0241], ["Ga", 0.9439, 0.1626, 0.9311], ["O", 0.0151, 0.9986, 0.7091], ["O", 0.2479, 0.0407, 0.6834], ["O", 0.5735, 0.049, 0.2478], ["Ta", 0.7654, 0.7565, 0.5701], ["O", 0.3055, 0.368, 0.8615], ["Ga", 0.0716, 0.5698, 0.1327], ["Ta", 0.1479, 0.4128, 0.3548], ["O", 0.4169, 0.7971, 0.5171], ["O", 0.685, 0.0292, 0.4665], ["O", 0.5759, 0.4386, 0.867], ["O", 0.9322, 0.4877, 0.1598], ["O", 0.7825, 0.315, 0.5029], ["O", 0.4458, 0.2946, 0.6921], ["O", 0.8334, 0.4789, 0.9274], ["O", 0.2491, 0.2873, 0.0927], ["Ta", 0.7442, 0.0742, 0.3264], ["Ga", 0.0719, 0.2822, 0.0954], ["O", 0.4955, 0.7042, 0.9234], ["O", 0.1137, 0.0824, 0.4991], ["O", 0.122, 0.8783, 0.1048], ["O", 0.3141, 0.0453, 0.0754], ["O", 0.4175, 0.8554, 0.2497], ["Ta", 0.1501, 0.7577, 0.9626], ["O", 0.0797, 0.1317, 0.0398], ["Ga", 0.7308, 0.3777, 0.8529], ["Ta", 0.3762, 0.6926, 0.8202], ["O", 0.6613, 0.8598, 0.6306], ["O", 0.4555, 0.0298, 0.6318], ["Ta", 0.1527, 0.3426, 0.8173], ["O", 0.748, 0.7724, 0.4153], ["O", 0.7086, 0.6489, 0.0061], ["O", 0.4322, 0.4804, 0.0471], ["O", 0.4332, 0.3718, 0.2666], ["Ta", 0.087, 0.1257, 0.6533], ["O", 0.2804, 0.4638, 0.4314], ["O", 0.689, 0.4293, 0.1266], ["Ga", 0.3318, 0.4157, 0.1403], ["O", 0.2204, 0.7575, 0.3548], ["Ta", 0.7131, 0.4576, 0.529], ["O", 0.1492, 0.0713, 0.2795], ["O", 0.8381, 0.2541, 0.8087], ["O", 0.7352, 0.3931, 0.6885], ["O", 0.0638, 0.4647, 0.766], ["O", 0.0839, 0.3863, 0.9711], ["Ga", 0.0379, 0.1684, 0.3457], ["Ga", 0.4318, 0.4722, 0.3897], ["Ta", 0.3168, 0.9045, 0.6095], ["Ga", 0.3476, 0.1939, 0.0162], ["O", 0.1976, 0.6774, 0.1075], ["Ga", 0.1613, 0.0316, 0.1253], ["O", 0.2312, 0.6441, 0.8724], ["O", 0.7208, 0.6085, 0.6105], ["O", 0.1626, 0.2608, 0.4196], ["O", 0.8619, 0.0354, 0.9414], ["O", 0.7239, 0.848, 0.8802], ["O", 0.0295, 0.6244, 0.9848], ["Ga", 0.3544, 0.1625, 0.7097], ["O", 0.9096, 0.261, 0.0543], ["O", 0.632, 0.1926, 0.6178], ["Ga", 0.4408, 0.4192, 0.7907], ["O", 0.0615, 0.2016, 0.8257], ["O", 0.4839, 0.2456, 0.0855]]}, "structure_after_r2scan": {"lattice_angstrom": [[11.416, -0.029, 0.049], [-0.029, 11.83, -0.024], [0.049, -0.024, 11.833]], "sites_fractional": [["O", 0.2116, 0.2469, 0.6922], ["Ta", 0.3808, 0.7575, 0.3684], ["O", 0.5688, 0.2302, 0.3965], ["O", 0.9633, 0.216, 0.6169], ["O", 0.4464, 0.6148, 0.3515], ["Ta", 0.512, 0.2126, 0.2516], ["Ta", 0.639, 0.7827, 0.9786], ["Ta", 0.6209, 0.0214, 0.6326], ["Ga", 0.0363, 0.8448, 0.7049], ["O", 0.3658, 0.145, 0.2859], ["Ga", 0.5277, 0.9288, 0.1629], ["O", 0.6026, 0.0231, 0.7918], ["O", 0.0184, 0.4947, 0.3963], ["O", 0.6483, 0.8229, 0.1422], ["O", 0.5166, 0.9234, 0.0077], ["O", 0.3605, 0.2003, 0.5075], ["Ga", 0.7595, 0.2892, 0.0981], ["O", 0.6979, 0.2095, 0.2185], ["O", 0.1919, 0.4769, 0.208], ["O", 0.7874, 0.0662, 0.6833], ["Ga", 0.5084, 0.2636, 0.5418], ["Ga", 0.7916, 0.5463, 0.0861], ["Ga", 0.7538, 0.005, 0.8382], ["O", 0.0493, 0.3045, 0.2413], ["O", 0.5445, 0.4256, 0.501], ["O", 0.7887, 0.6486, 0.2187], ["O", 0.0171, 0.6755, 0.2486], ["Ga", 0.1376, 0.7735, 0.2239], ["O", 0.0535, 0.8033, 0.8525], ["O", 0.3982, 0.8201, 0.7246], ["O", 0.3725, 0.1202, 0.8787], ["Ga", 0.9862, 0.5001, 0.9011], ["O", 0.2932, 0.8454, 0.9236], ["O", 0.1772, 0.8317, 0.6264], ["O", 0.7838, 0.5209, 0.4075], ["Ta", 0.8024, 0.233, 0.6519], ["O", 0.794, 0.9444, 0.2622], ["Ga", 0.9004, 0.5668, 0.3038], ["O", 0.6713, 0.2817, 0.9686], ["O", 0.3073, 0.973, 0.4565], ["Ga", 0.757, 0.7917, 0.2581], ["O", 0.8825, 0.1374, 0.3604], ["O", 0.9137, 0.7813, 0.6275], ["O", 0.4168, 0.5642, 0.7305], ["Ta", 0.2617, 0.1191, 0.414], ["Ga", 0.3789, 0.9739, 0.9453], ["Ga", 0.5586, 0.3946, 0.0213], ["Ga", 0.9403, 0.1644, 0.9325], ["O", 0.0106, 0.9955, 0.7186], ["O", 0.2498, 0.0355, 0.6975], ["O", 0.5708, 0.0493, 0.2456], ["Ta", 0.7668, 0.7547, 0.5688], ["O", 0.3072, 0.3728, 0.8579], ["Ga", 0.0731, 0.572, 0.1332], ["Ta", 0.1417, 0.41, 0.3523], ["O", 0.4181, 0.8013, 0.5133], ["O", 0.6808, 0.0261, 0.4657], ["O", 0.5751, 0.4401, 0.8662], ["O", 0.9305, 0.4916, 0.1588], ["O", 0.7887, 0.3193, 0.5075], ["O", 0.4491, 0.2897, 0.6916], ["O", 0.8328, 0.4783, 0.9278], ["O", 0.2479, 0.2878, 0.0915], ["Ta", 0.7362, 0.0749, 0.3264], ["Ga", 0.0723, 0.283, 0.0895], ["O", 0.5069, 0.7056, 0.9154], ["O", 0.1214, 0.0791, 0.5148], ["O", 0.1215, 0.8779, 0.1062], ["O", 0.3139, 0.0434, 0.0762], ["O", 0.4318, 0.847, 0.2523], ["Ta", 0.1556, 0.7567, 0.9633], ["O", 0.0758, 0.1301, 0.0445], ["Ga", 0.7309, 0.378, 0.8523], ["Ta", 0.3848, 0.6921, 0.8145], ["O", 0.6612, 0.8597, 0.6257], ["O", 0.454, 0.0352, 0.6303], ["Ta", 0.1528, 0.3426, 0.8169], ["O", 0.7613, 0.771, 0.4152], ["O", 0.7257, 0.659, 0.0025], ["O", 0.4309, 0.4819, 0.0508], ["O", 0.4319, 0.3702, 0.2689], ["Ta", 0.0885, 0.1201, 0.6636], ["O", 0.2749, 0.4558, 0.4321], ["O", 0.686, 0.4325, 0.1237], ["Ga", 0.3313, 0.4142, 0.1429], ["O", 0.2205, 0.7626, 0.3524], ["Ta", 0.7117, 0.4575, 0.5304], ["O", 0.1406, 0.0702, 0.28], ["O", 0.8333, 0.2547, 0.8086], ["O", 0.7332, 0.3941, 0.6888], ["O", 0.0632, 0.4622, 0.7651], ["O", 0.0859, 0.3864, 0.9684], ["Ga", 0.0295, 0.1756, 0.3296], ["Ga", 0.4298, 0.4682, 0.3921], ["Ta", 0.3179, 0.9073, 0.6087], ["Ga", 0.3479, 0.1903, 0.0214], ["O", 0.2003, 0.6799, 0.1088], ["Ga", 0.1572, 0.0298, 0.1272], ["O", 0.2396, 0.6453, 0.8748], ["O", 0.7185, 0.6084, 0.6069], ["O", 0.1474, 0.2569, 0.415], ["O", 0.8505, 0.0432, 0.9452], ["O", 0.7311, 0.8515, 0.8735], ["O", 0.0343, 0.6222, 0.9852], ["Ga", 0.3587, 0.1578, 0.7196], ["O", 0.9076, 0.266, 0.0502], ["O", 0.6331, 0.1898, 0.6129], ["Ga", 0.4437, 0.4179, 0.7829], ["O", 0.0621, 0.1997, 0.831], ["O", 0.4824, 0.2476, 0.0892]]}, "run_times": ["r²SCAN and HSE06 on the channel's crystal in our DFT code (8 atoms): 8 s on 16 vCPUs (Intel Xeon).", "melt, quench and vibrations of the glass with PET-MAD, 6 runs (110 atoms): 1,133 to 1,298 s each on 4 vCPUs (Intel Xeon).", "r²SCAN relaxation of the glass in our DFT code, 6 runs (110 atoms): 248 to 396 s each on 16 vCPUs (AMD EPYC, Intel Xeon).", "levels of the glass in our DFT code, once with HSE06 and twice with dielectric-dependent PBE0, 6 runs (110 atoms): 344 to 570 s each on 16 vCPUs (AMD EPYC).", "melt and quench of the insulator on the channel with PET-MAD, 10 runs (284 atoms): 977 to 1,609 s each on 16 vCPUs (AMD EPYC, Intel Xeon).", "r²SCAN relaxation of the stack in our DFT code, 10 runs (380 atoms): 268 to 787 s each on 16 vCPUs (Intel Xeon)."]}